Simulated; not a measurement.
{"formula": "Hf2VCr3", "space_group": "R-3m", "property": "magnetic ordering temperature, exchange couplings and magnons", "method": {"name": "r²SCAN linear response, with a classical Monte Carlo", "program": "The DFT code and UppASD 6.0.2"}, "notes": ["The spins are turned slightly, with all the electrons free to relax, and the energy is mapped on E = −Σ J e·e over pairs of unit vectors, so a positive J favours parallel spins.", "The model leaves out anisotropy, which can hold a collinear order against a small gain.", "The Curie–Weiss temperature is much rougher than an ordering temperature, and can have the wrong sign where couplings compete.", "A coupling's neighbours are the number of such pairs that an atom of its first site has, on average.", "The values leave out spin–orbit coupling.", "The remaining notes are on the crystal's structure and ground state.", "r²SCAN puts the magnetic metals Cr, Fe and Co too low in energy beside many of their compounds, so one that has been made can seem unstable, most of all where that element is among its competing phases.", "r²SCAN can give a metal moments that are too large, or that the real one lacks, and can choose the wrong order."], "caution": "Some of these results are doubtful; see the notes after them.", "structure": {"cell": {"a": 5.082, "c": 12.503}, "sites": [["Hf", "6c", 0, 0, 0.3754], ["V", "3a", 0, 0, 0], ["Cr", "9d", 0.5, 0, 0.5]], "relaxed_in": "r²SCAN", "starting_structure": "a calculated one from the Alexandria database"}, "values": {"curie_temperature_K": null, "mean_field_temperature_K": null, "curie_weiss_temperature_K": -2450, "model_keeps_the_order": false, "magnon_bandwidth_meV": null, "mean_spins_with_what_they_induce_μB": {"V": 0.66, "Cr": 1.08}, "chief_couplings": [{"pair": "Cr–Cr", "distance_Å": 2.54, "neighbours": 4, "spins": "67% opposed", "J_meV": -98.2}, {"pair": "Cr–Cr", "distance_Å": 4.4, "neighbours": 4, "spins": "67% opposed", "J_meV": -13.2}, {"pair": "Cr–Cr", "distance_Å": 4.42, "neighbours": 4, "spins": "67% opposed", "J_meV": -10.3}, {"pair": "Cr–Cr", "distance_Å": 5.09, "neighbours": 1.33, "spins": "parallel", "J_meV": -21.4}, {"pair": "Cr–Cr", "distance_Å": 5.09, "neighbours": 4.67, "spins": "parallel", "J_meV": -10.3}, {"pair": "Cr–Cr", "distance_Å": 5.09, "neighbours": 6, "spins": "parallel", "J_meV": 2.5}, {"pair": "V–Cr", "distance_Å": 2.55, "neighbours": 6, "spins": "67% opposed", "J_meV": -49.1}, {"pair": "V–Cr", "distance_Å": 4.41, "neighbours": 12, "spins": "67% opposed", "J_meV": -4.7}]}, "ground_state": {"method": "r²SCAN", "program": "dft", "energy_above_hull_meV_per_atom": 55, "magnetic_order": "ferrimagnetic"}, "notes_on_the_results": {"notes": ["In this calculation it is a metal. The moment on Hf (0.14 μB) counts as induced, and not as a spin. Induced moments are by Hirshfeld's partitioning.", "All of one atom's couplings add up to: V +102, Cr +181 meV. In such a sum each counts as positive where it favours this order. The model fades them out between 12 and 24 Å, and each sum is of the faded ones, though the chief couplings are given whole. Pairs that the crystal's symmetry relates have different couplings in this order, which no Heisenberg model on a rigid lattice would give. One cause may be that the order strains the cell, so that the pairs' lengths differ from those listed by up to 0.07 Å. The couplings are therefore averaged, and then add up to: V +126, Cr +149 meV. In the model, parallel spins lie 381 meV per spin above this order, with the structure held.", "Cooled in UppASD, the model ends in a spiral or canted state, 8.4 meV per spin below this order. That gain is 10.5% of the cooled state's energy. In that state the Cr–Cr pairs at 2.54 Å that are parallel in this order have a mean cosine of +0.10, and the Cr–Cr pairs at 2.54 Å that are opposed in this order have a mean cosine of −0.74. That is for the averaged couplings. With those that were calculated, a small turn lowers this order's energy markedly, so a canted state or another order may lie lower.", "In a classical Monte Carlo (UppASD) the cooled state orders at 146 K, against 745 K in mean field. Since that state isn't the collinear order that was calculated, neither of its temperatures is given as a value. Couplings from small turns may not hold so far from the calculated order, so they suggest only that turning some spins would lower it. Pairs with the small moments of V and Cr carry 96% of the couplings. Such moments change their size as they turn, which the model leaves out, so the temperatures are rough.", "The response is on a k-mesh of 945 points, with a smearing of 0.1 eV.", "A metal's distant couplings converge slowly. In our test on 142 metals of up to 16 atoms, by the force theorem, a k-mesh 1.5 times as fine, with the couplings faded out by 36 Å, changed the mean-field temperature by a median 1%. It changed those stiffnesses and magnon speeds that we would give as values by a median 3%, and one in ten by over 14%, and it reversed the order's stability against small turns in 9 of the metals.", "The remaining notes are on the crystal's structure and ground state.", "In its magnetic order, a distortion strains the crystal by up to 2.4%, which is averaged out in the structure that is given."]}, "run_times": {"this_property": ["r²SCAN single point (6 atoms, 162 k-points, spin-polarised, light settings): 13 s on 4 vCPUs (AMD EPYC).", "r²SCAN single point with exchange couplings (6 atoms, 945 k-points, spin-polarised): 9.4 min on 16 vCPUs (Intel Xeon).", "UppASD, classical Heisenberg Monte Carlo temperature scan with the model's ground state (4 spins and 4,964 couplings per cell, supercells of some thousands of spins): 10 min on 4 vCPUs (AMD EPYC).", "Together these used 3.2 vCPU-hours."]}}